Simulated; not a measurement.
{"formula": "Ba2MnAlS5", "space_group": "Cmc2_1", "property": "band gap and magnetic moments under pressure", "method": {"name": "r²SCAN+rVV10, from cells of slightly less and more volume with the shape and atoms relaxed, at 0 K", "program": "dft", "known_error": "In our tests of r²SCAN on nine mostly stiff crystals without moments, the gap's dE/d ln V was on average 1.0 eV from the measured one and its dE/dP 7 meV per GPa, though a soft crystal's error per GPa can be many times that, and those tests say nothing of a magnet's slopes."}, "notes": ["The remaining notes are on the crystal's structure and ground state.", "r²SCAN+rVV10 can choose the wrong magnetic order, or give one to a crystal that really has none."], "caution": "Some of these results are doubtful; see the notes after them.", "structure": {"cell": {"a": 3.962, "b": 17.567, "c": 12.552}, "sites": [["Ba", "4a", 0, 0.119, 0], ["Ba", "4a", 0, 0.137, 0.3768], ["Mn", "4a", 0, 0.2094, 0.6622], ["Al", "4a", 0, 0.4297, 0.2504], ["S", "4a", 0, 0.0652, 0.6504], ["S", "4a", 0, 0.291, 0.0434], ["S", "4a", 0, 0.3105, 0.3117], ["S", "4a", 0, 0.3391, 0.6835], ["S", "4a", 0, 0.5015, 0.3937]], "relaxed_in": "r²SCAN+rVV10", "starting_structure": "a calculated one from the Alexandria database"}, "values": {"gap_slope_with_pressure_meV_per_GPa": -23.1, "gap_slope_with_log_volume_eV": 1.06, "least_direct_gap_slope_with_log_volume_eV": 1.06, "log_moment_slope_with_log_volume": 0.13, "hydrostatic_bulk_modulus_GPa": 46.0}, "ground_state": {"method": "r²SCAN+rVV10", "program": "dft", "energy_above_hull_meV_per_atom": 82, "band_gap_eV": 0.15, "magnetic_order": "antiferromagnetic"}, "notes_on_the_results": {"notes": ["With 1% less and more volume (steps of 0.01 in ln V), and the shape and atoms relaxed, in the same magnetic order, the pressure changes by +0.47 and −0.45 GPa, which is a bulk modulus of 46.0 GPa. Each 1% of volume changes a by 0.25%, b by 0.45% and c by 0.30%.", "The r²SCAN+rVV10 gap changes by −11 meV when squeezed and by +11 meV when stretched, so dE/d ln V is 1.06 eV and dE/dP is −23.1 meV per GPa.", "The gap stays direct, so the least direct gap has nearly the same slope.", "The integral of the spin density's size, which is 0.50 μB per atom, changes by −0.13% when squeezed and by +0.13% when stretched, so d ln m/d ln V is 0.13.", "Its elastic constants didn't settle whether the structure is mechanically stable, and these results are for it with its symmetry kept.", "The remaining notes are on the crystal's structure and ground state.", "Calculated moments can open a gap as narrow as this crystal's in one that is really a metal, as r²SCAN's do in TaSe₂, though a real gap may also be wider."]}, "run_times": {"this_property": ["r²SCAN+rVV10 relaxation in a fixed cell, 6 runs (18 atoms, 120 k-points, spin-polarised): from 31 s (1 step) to 1.8 min (6 steps) on 16 vCPUs (AMD EPYC), summing to 7.4 min.", "r²SCAN+rVV10 single point with band energies, 3 runs (18 atoms, 120 k-points, bands at 109 k-points, spin-polarised): 56 to 76 s each on 16 vCPUs (AMD EPYC), summing to 3.2 min.", "Together these used 2.8 vCPU-hours."]}}